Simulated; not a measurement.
{"formula": "Yb2Ni21B6", "space_group": "Fm-3m", "property": "orbital make-up of the electronic states", "method": {"name": "r²SCAN, with Löwdin's projections of the states", "program": "our DFT code", "known_error": "In our tests on 61 crystals, our DFT code and VASP agreed within 0.05 eV on a centre and 1 point on a share nine times in ten, but another choice of orbitals often changes a share by 10 to 60% of itself, and typically moves a centre by 0.1 eV, or by 0.3 for an early metal's d and 0.7 for a metal's p."}, "notes": ["Our DFT code projects the states on free atoms' orbitals, made orthogonal by Löwdin's method, and our own script averages over energy, so counts and shares are approximate.", "A shell's centre is the mean energy of the middle 80% of its filled states, over all its element's atoms, and its marks are the means around their 10% and 90% points. Its count includes its share of the bonds, so a formally empty shell has one too.", "Energies are from the Fermi level, and states are counted down to −12 eV, or −17 for Yb 5d and B 2p. A shell may have gaps between its marks, so its centre is a mean and needn't be a level. Weight in a distant band can pull a mark far out, and the centre too.", "Densities of states are of both spins, and are converged to about 5%, except beside narrow peaks and in dips. Those at the Fermi level are averaged over about 0.1 eV, so beside a steep edge they take in its tail.", "The rest of the states lies in shells that aren't named, such as most elements' outer s, or in no orbital, as between the atoms. Most metals' empty p shells aren't projected on, so their neighbours' counts and shares take in part of that weight.", "The d shell of Yb is wide enough to take in part of the neighbours' states, so its weight in the filled states and at the Fermi level can be too high.", "These states are calculated without spin–orbit coupling, which would split Yb 4f.", "The remaining notes are on the crystal's structure and ground state.", "r²SCAN binds trivalent Yb too weakly, by about 0.6 eV for each Yb atom beyond its usual error, and divalent YbCl₂ by 0.4, in our tests against measurement. It also puts Yb's filled 4f levels too high, which narrows the gap of a compound of divalent Yb or closes it.", "r²SCAN can give a metal moments that are too large, or that the real one lacks, and can choose the wrong order."], "caution": "The crystal's structure or ground state is in some doubt; see the notes after the results.", "structure": {"cell": {"a": 10.556}, "sites": [["Yb", "8c", 0.25, 0.25, 0.25], ["Ni", "4a", 0, 0, 0], ["Ni", "32f", 0.3876, 0.3876, 0.3876], ["Ni", "48h", 0, 0.1681, 0.1681], ["B", "24e", 0.2712, 0, 0]], "relaxed_in": "r²SCAN", "starting_structure": "a calculated one from the Materials Project"}, "values": {"filled_shells": {"Yb 5d": {"electrons_per_atom": 2.7, "centre_eV": -3.42, "lower_mark_eV": -7.9, "upper_mark_eV": -1.2}, "Yb 4f": {"electrons_per_atom": 13.4, "centre_eV": -1.35, "lower_mark_eV": -2.2, "upper_mark_eV": -0.6}, "Ni 3d": {"electrons_per_atom": 8.8, "centre_eV": -2.07, "lower_mark_eV": -4.0, "upper_mark_eV": -0.5}, "B 2p": {"electrons_per_atom": 2.8, "centre_eV": -4.72, "lower_mark_eV": -6.5, "upper_mark_eV": -2.2}}, "states_at_the_fermi_level_per_eV_per_atom": 0.84, "mean_states_per_eV_per_atom_in_ranges_from_the_fermi_level": {"−1.5 to 0 eV": 2.07, "−0.3 to 0 eV": 0.92, "0 to 0.3 eV": 0.67, "0 to 1.5 eV": 0.36}, "shares_at_the_fermi_level_percent": {"Ni 3d": 55, "Yb 4f": 34, "B 2p": 4, "Yb 5d": 2, "the rest": 5}, "states_at_the_fermi_level_per_eV_per_atom_of_its_element": {"Yb 5d": 0.2, "Yb 4f": 4.12, "Ni 3d": 0.64, "B 2p": 0.17}}, "ground_state": {"method": "r²SCAN", "program": "our DFT code", "energy_above_hull_meV_per_atom": 16, "magnetic_order": "ferromagnetic", "kind_of_order_is_decided_in_this_method": false}, "notes_on_the_results": {"notes": ["Within 1.5 eV of the Fermi level the density of states, per eV and atom and averaged over about 0.1 eV, is highest (3.23) at −1.45 eV. It stays above half of that from −2.03 to −0.33 eV, which reaches beyond those 1.5 eV. Within 1.5 eV of the Fermi level it is lowest (0.13) at +1.35 eV.", "The remaining notes are on the crystal's structure and ground state.", "The magnetic order is undecided, since the lowest states are too close to rank with confidence.", "Spin–orbit coupling takes the ground state's density of states at the Fermi level from 0.84 to 1.11 per eV per atom. So large a change may come from a sharp peak, and is then unreliable."]}, "run_times": {"this_property": ["Our DFT code, r²SCAN single point with density of states (29 atoms, 6×6×6 k-mesh, 11×11×11 k-mesh for the density of states, spin-polarised): 4.5 min on 16 vCPUs (AMD EPYC)."]}}